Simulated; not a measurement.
{"formula": "Y6BiP2Se3", "space_group": "C2/m", "property": "Bader charges", "method": {"name": "r²SCAN+rVV10, with Bader's analysis of the density", "program": "our DFT code", "known_error": "In our tests on over 100 crystals, our DFT code's and VASP's mean charges of an element differed by 0.01 e in the median, and by about 0.3 e at most, in perchlorates, where our DFT code's match a calculation with all the electrons."}, "notes": ["A Bader charge is not an oxidation state: in a salt it's usually smaller, and in an alloy it also counts how the atoms share the space.", "Our own script averages the atoms' charges, and gives any maximum of the density on a bond between two like atoms of a non-metal or metalloid to those atoms.", "Electrons between the atoms, as in an electride, count as an atom's unless the density has a maximum there.", "The values leave out spin–orbit coupling."], "structure": {"cell": {"a": 17.939, "b": 4.088, "c": 8.284, "beta": 103.08}, "sites": [["Y", "4i", 0.1732, 0, 0.5735], ["Y", "4i", 0.1738, 0, 0.1103], ["Y", "4i", 0.4904, 0, 0.7314], ["Bi", "2a", 0, 0, 0], ["P", "4i", 0.3317, 0, 0.6622], ["Se", "2c", 0, 0, 0.5], ["Se", "4i", 0.3372, 0, 0.1655]], "relaxed_in": "r²SCAN+rVV10", "starting_structure": "a calculated one from the Alexandria database"}, "values": {"mean_charges_e": {"Y": 1.75, "Bi": -1.69, "P": -2.1, "Se": -1.54}, "mean_basin_volumes_Å3": {"Y": 15.9, "Bi": 39.0, "P": 31.4, "Se": 32.8}}, "ground_state": {"method": "r²SCAN+rVV10", "program": "our DFT code", "energy_above_hull_meV_per_atom": 41, "magnetic_order": "none"}, "run_times": {"this_property": ["Our DFT code, r²SCAN+rVV10 single point with Bader charges (12 atoms, 288 k-points): 20 s on 16 vCPUs (AMD EPYC)."]}}